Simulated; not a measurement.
{"formula": "Y2MgS4", "space_group": "Pnma", "property": "relaxed structure and formation energy", "method": {"name": "r²SCAN", "program": "dft", "known_error": "On compounds other than oxides and halides in our tests, it missed measured formation enthalpies by 0.06 eV per atom and volumes by 1.6% on average. Its competing phases and elements may have used any of our builds. Put on one zero, their energies agreed within 0.13 meV per atom in nine of ten, but about one magnetic run in fifty ended in another state."}, "notes": ["A learned potential took the relaxation's first steps, and DFT finished it. No distortion of lower symmetry was looked for, except any that an order of spins or orbitals brings, so the crystal may be unstable against one.", "The hull is built from a list of measured and predicted phases of these elements, in the same method. Most of those were relaxed by a learned potential and then loosely by DFT, which in a few left the potential's cell as it was.", "In our tests the cohesive energies of 22 transition metals missed by 0.4 eV per atom on average, and a compound carries its elements' errors in proportion.", "A label such as Y1 counts that element's sites, in the structure's order.", "The formation energy is relative to hcp Y (ferromagnetic in r²SCAN, unlike the real metal; the moments lower that metal by about 40 meV per Y atom), hcp Mg and orthorhombic S₈.", "The gap in r²SCAN is typically 20 to 30% too narrow, by our tests."], "structure": {"cell": {"a": 13.47, "b": 7.884, "c": 6.515}, "sites": [["Y", "4a", 0, 0, 0], ["Y", "4c", 0.2312, 0.25, 0.4924], ["Mg", "4c", 0.404, 0.25, 0.9204], ["S", "4c", 0.0692, 0.25, 0.7439], ["S", "4c", 0.4096, 0.25, 0.2864], ["S", "8d", 0.1701, 0.5099, 0.237]], "relaxed_in": "r²SCAN", "before_relaxation": {"source": "a calculated one from the Materials Project", "space_group": "Pnma", "cell": {"a": 13.487, "b": 7.88, "c": 6.513}, "sites": [["Y", "4a", 0, 0, 0], ["Y", "4c", 0.2317, 0.25, 0.4945], ["Mg", "4c", 0.4055, 0.25, 0.9218], ["S", "4c", 0.0699, 0.25, 0.7447], ["S", "4c", 0.4093, 0.25, 0.2878], ["S", "8d", 0.1693, 0.5097, 0.2393]]}}, "values": {"formation_energy_eV_per_atom": -2.176, "energy_above_hull_meV_per_atom": 23, "cohesive_energy_eV_per_atom": 5.29, "band_gap_eV": 2.92, "gap_is_direct": true, "least_direct_gap_eV": 2.92, "density_g_per_cm3": 3.17, "volume_Å3_per_atom": 24.71, "magnetic_order": "none", "dimensions_of_bonding": 3, "is_polar": false, "nearest_neighbours_Å": {"Mg–S": 2.39, "Y–S": 2.7}, "neighbours": {"Y1": "6 S (2 at 2.70, 2 at 2.75 and 2 at 2.76 Å) [YS₆ octahedron, angles 84 to 96°]", "Y2": "6 S at 2.73 to 2.81 Å [YS₆ octahedron, angles 82 to 97°]", "Mg": "4 S (1 at 2.39, 2 at 2.45 and 1 at 2.47 Å) [MgS₄ tetrahedron, angles 99 to 120°]", "S1": "1 Mg at 2.47 Å and 3 Y (1 at 2.73 and 2 at 2.75 Å)", "S2": "1 Mg at 2.39 Å and 3 Y (2 at 2.70 and 1 at 2.75 Å)", "S3": "1 Mg at 2.45 Å and 3 Y (1 at 2.76, 1 at 2.77 and 1 at 2.81 Å)"}, "shortest_distances_of_other_pairs_Å": {"Y–Mg": 3.61, "Y–Y": 3.94}, "lowest_mixture_of_other_formulas": [{"formula": "Y2S3", "space_group": "Ia-3", "share_of_atoms": 0.714, "formation_energy_eV_per_atom": -2.408, "structure_is_by_analogy": true}, {"formula": "MgS", "space_group": "Fm-3m", "share_of_atoms": 0.286, "formation_energy_eV_per_atom": -1.677, "structure_is_from": "the Materials Project"}], "energy_above_that_mixture_meV_per_atom": 23}, "measured": ["Measured on MgY2S4 (monoclinic): band gap 2.38 eV.", "Measured on MgY2S4 (phase not stated): band gap 2.38 eV (monoclinic).", "Measured: density 3.64 g/cm³ (α, Yb3S4 type, low-temperature modification, X-ray)."], "notes_on_the_results": {"notes": ["Through its 6 S, Y1 shares edges with 4 Y and 2 Mg, and corners with 4 Y (Y–S–Y 124 to 130°) and 2 Mg. Through its 6 S, Y2 shares edges with 2 Y and 1 Mg, and corners with 8 Y (Y–S–Y 124 to 134°) and 4 Mg. Through its 4 S, Mg shares edges with 3 Y, and corners with 6 Y.", "Another structure of this formula, one from the Materials Project in space group Fd-3m, lies 12 meV per atom below the crystal. That structure has a formation energy of −2.188 eV per atom and 24.7 Å³ per atom, and is listed with 14 atoms in its primitive cell. On its own mesh of k-points, that structure's gap is 2.3 eV in r²SCAN.", "The Y₂S₃ in the mixture lies 9 meV per atom below a measured form, which is in space group P2_1/m (COD 4030479).", "No moments survive from a start with parallel spins.", "The band gap is direct, at Γ."]}, "run_times": {"relaxation_and_ground_state": ["The learned potential PET-MAD, first guess at the structure, which DFT may not use (28 atoms): 20 s on 4 vCPUs (AMD EPYC).", "r²SCAN single point (28 atoms, 18 k-points, spin-polarised): 28 s on 4 vCPUs (AMD EPYC).", "r²SCAN single point (28 atoms, 72 k-points): 15 s on 16 vCPUs (AMD EPYC).", "r²SCAN relaxation (28 atoms, 18 k-points, 4 steps): 10 s on 16 vCPUs (AMD EPYC).", "r²SCAN single point with band energies (28 atoms, 18 k-points, bands at 36 k-points): 9 s on 16 vCPUs (AMD EPYC).", "r²SCAN single point with band energies (28 atoms, 18 k-points, bands at 4 k-points): 19 s on 4 vCPUs (AMD EPYC).", "Together these used 14 vCPU-minutes."]}}